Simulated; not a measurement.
{"formula": "W2Al", "space_group": "P-3m1", "property": "relaxed structure and formation energy", "method": {"name": "r²SCAN", "program": "our DFT code", "known_error": "On alloys and other crystals with few anions or none in our tests, it missed measured formation enthalpies by 0.05 eV per atom and volumes by 1.5% on average. Its competing phases and elements may have used any of our builds. Put on one zero, their energies agreed within 0.13 meV per atom in nine of ten, but about one magnetic run in fifty ended in another state."}, "notes": ["A learned potential took the relaxation's first steps, and DFT finished it. No distortion of lower symmetry was looked for, except any that an order of spins or orbitals brings, so the crystal may be unstable against one.", "The values with spin–orbit coupling rest on a further run, with no atom moved. All the others leave it out. In our tests on six compounds, our DFT code and VASP differed by 0.01 eV per atom on average in the coupling's effect on the formation energy.", "The hull is built from a list of measured and predicted phases of these elements, in the same method. Most of those were relaxed by a learned potential and then loosely by DFT, which in a few left the potential's cell as it was.", "In our tests the cohesive energies of 22 transition metals missed by 0.4 eV per atom on average, and a compound carries its elements' errors in proportion.", "The states at the Fermi level are averaged over about 0.1 eV.", "The formation energy is relative to bcc W and fcc Al."], "structure": {"cell": {"a": 4.438, "c": 2.724}, "sites": [["W", "2d", "1/3", "2/3", 0.3669], ["Al", "1a", 0, 0, 0]], "relaxed_in": "r²SCAN", "before_relaxation": {"source": "a calculated one from the Alexandria database", "space_group": "P-3m1", "cell": {"a": 4.46, "c": 2.742}, "sites": [["W", "2d", "1/3", "2/3", 0.3663], ["Al", "1a", 0, 0, 0]]}}, "values": {"formation_energy_eV_per_atom": -0.028, "energy_above_hull_meV_per_atom": 74, "cohesive_energy_eV_per_atom": 6.54, "band_gap_eV": 0.0, "states_at_fermi_level_per_eV_per_atom": 0.49, "unenhanced_sommerfeld_coefficient_mJ_per_K2_per_mol_of_atoms": 1.15, "density_g_per_cm3": 14.1, "volume_Å3_per_atom": 15.49, "magnetic_order": "none", "formation_energy_with_spin_orbit_eV_per_atom": -0.015, "band_gap_with_spin_orbit_eV": 0.0, "states_at_fermi_level_with_spin_orbit_per_eV_per_atom": 0.5, "dimensions_of_bonding": 3, "is_polar": false, "nearest_neighbours_Å": {"W–W": 2.66, "Al–Al": 2.72}, "neighbours": {"W": "8 W (3 at 2.66, 2 at 2.72 and 3 at 3.25 Å) and 6 Al (3 at 2.75 and 3 at 3.09 Å)", "Al": "2 Al at 2.72 Å and 12 W (6 at 2.75 and 6 at 3.09 Å)"}, "lowest_mixture_of_other_formulas": [{"formula": "W3Al", "space_group": "Pm-3n", "share_of_atoms": 0.825, "formation_energy_eV_per_atom": -0.082, "structure_is_by_analogy": true}, {"formula": "W3Al8", "space_group": "C2/m", "share_of_atoms": 0.175, "formation_energy_eV_per_atom": -0.2, "structure_is_by_analogy": true}], "energy_above_that_mixture_meV_per_atom": 74}, "notes_on_the_results": {"notes": ["Another structure of this formula, one built by analogy in space group I4/mmm, lies 43 meV per atom above the crystal.", "No lower state came from starting with parallel spins."]}, "run_times": {"relaxation_and_ground_state": ["The learned potential PET-MAD, first guess at the structure, which DFT may not use (3 atoms): 8 s on 4 vCPUs (AMD EPYC).", "Our DFT code, r²SCAN single point, 4 runs (3 atoms): from 5 s to 9 s (both of those: 832 k-points, spin-polarised, light settings) on 4 vCPUs (Intel Xeon), summing to 27 s.", "Our DFT code, r²SCAN relaxation (3 atoms, 1,050 k-points, 6 steps): 14 s on 4 vCPUs (Intel Xeon).", "Our DFT code, r²SCAN relaxation (3 atoms, 4,608 k-points, 8 steps): 14 s on 16 vCPUs (Intel Xeon).", "Our DFT code, r²SCAN single point with band energies (3 atoms, 1,050 k-points, bands at 449 k-points): 7 s on 4 vCPUs (Intel Xeon).", "Our DFT code, r²SCAN single point with density of states (3 atoms, 3,087 k-points): 16 s on 4 vCPUs (Intel Xeon).", "Our DFT code, r²SCAN+SOC single point with density of states (3 atoms, 3,087 k-points): 9 s on 16 vCPUs (Intel Xeon).", "Together these used 11 vCPU-minutes."]}}